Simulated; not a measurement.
{"formula": "PdSO4", "space_group": "Cc", "property": "electric field gradients and quadrupole couplings", "method": {"name": "r²SCAN+rVV10", "program": "dft", "known_error": "In our tests on 74 crystals, 83 quadrupole couplings of various elements lay typically 10% from the measured ones, and within 25% four times in five, though small ones can be far off."}, "notes": ["The gradients are for atoms at rest. Vzz is the tensor's principal value of largest size. A coupling is the size of eQVzz/h, for the isotope's tabulated quadrupole moment Q (Stone, IAEA, INDC(NDS)-0833, 2021). A site's number counts its element's sites in the structure's order.", "The remaining notes are on the crystal's structure and ground state.", "In our tests on compounds of Rh, Ir, Pd, Pt or Au with oxygen or a halogen, the gap in r²SCAN+rVV10 was typically 30 to 50% narrower than HSE06's, which may itself be too wide."], "caution": "Some of these results are doubtful; see the notes after them.", "structure": {"cell": {"a": 8.608, "b": 8.609, "c": 9.159, "beta": 107.17}, "sites": [["Pd", "4a", 0, 0.0778, 0], ["Pd", "4a", 0.0538, 0.4217, 0.6745], ["S", "4a", 0.2762, 0.1713, 0.5873], ["S", "4a", 0.277, 0.3281, 0.0873], ["O", "4a", 0.1161, 0.2776, 0.9865], ["O", "4a", 0.1781, 0.2212, 0.6876], ["O", "4a", 0.1936, 0.0444, 0.483], ["O", "4a", 0.2581, 0.4569, 0.1886], ["O", "4a", 0.2967, 0.3004, 0.4874], ["O", "4a", 0.3596, 0.2003, 0.1893], ["O", "4a", 0.3721, 0.3789, 0.9847], ["O", "4a", 0.4352, 0.1195, 0.6912]], "relaxed_in": "r²SCAN+rVV10", "starting_structure": "a calculated one from the Open Quantum Materials Database"}, "values": {"sites": {"Pd1": {"Vzz_1e21_V_per_m2": null}, "Pd2": {"Vzz_1e21_V_per_m2": null}, "S1": {"Vzz_1e21_V_per_m2": 1.41, "asymmetry": 0.0, "isotope": "33S", "quadrupole_coupling_size_MHz": 2.37, "highest_NQR_line_MHz": 1.19}, "S2": {"Vzz_1e21_V_per_m2": 1.4, "asymmetry": 0.0, "isotope": "33S", "quadrupole_coupling_size_MHz": 2.35, "highest_NQR_line_MHz": 1.18}, "O1": {"Vzz_1e21_V_per_m2": 14.3, "asymmetry": 0.53, "Vzz_axis": "at 12° to its shortest bond (to S)", "isotope": "17O", "quadrupole_coupling_size_MHz": 8.84, "highest_NQR_line_MHz": 2.53}, "O2": {"Vzz_1e21_V_per_m2": 14.3, "asymmetry": 0.51, "Vzz_axis": "at 13° to its shortest bond (to S)", "isotope": "17O", "quadrupole_coupling_size_MHz": 8.87, "highest_NQR_line_MHz": 2.54}, "O3": {"Vzz_1e21_V_per_m2": 14.3, "asymmetry": 0.52, "Vzz_axis": "at 12° to its shortest bond (to S)", "isotope": "17O", "quadrupole_coupling_size_MHz": 8.87, "highest_NQR_line_MHz": 2.54}, "O4": {"Vzz_1e21_V_per_m2": 14.3, "asymmetry": 0.53, "Vzz_axis": "at 12° to its shortest bond (to S)", "isotope": "17O", "quadrupole_coupling_size_MHz": 8.85, "highest_NQR_line_MHz": 2.53}, "O5": {"Vzz_1e21_V_per_m2": 14.4, "asymmetry": 0.5, "Vzz_axis": "towards a neighbouring S", "isotope": "17O", "quadrupole_coupling_size_MHz": 8.91, "highest_NQR_line_MHz": 2.56}, "O6": {"Vzz_1e21_V_per_m2": 14.3, "asymmetry": 0.48, "Vzz_axis": "at 12° to its shortest bond (to S)", "isotope": "17O", "quadrupole_coupling_size_MHz": 8.85, "highest_NQR_line_MHz": 2.55}, "O7": {"Vzz_1e21_V_per_m2": 14.3, "asymmetry": 0.48, "Vzz_axis": "at 12° to its shortest bond (to S)", "isotope": "17O", "quadrupole_coupling_size_MHz": 8.86, "highest_NQR_line_MHz": 2.55}, "O8": {"Vzz_1e21_V_per_m2": 14.4, "asymmetry": 0.5, "Vzz_axis": "towards a neighbouring S", "isotope": "17O", "quadrupole_coupling_size_MHz": 8.91, "highest_NQR_line_MHz": 2.56}}}, "ground_state": {"method": "r²SCAN+rVV10", "program": "dft", "energy_above_hull_meV_per_atom": 29, "magnetic_order": "none"}, "notes_on_the_results": {"notes": ["In 10²¹ V/m², Vzz comes out as −28.2 (asymmetry 0.01) at Pd1 and −28.2 (asymmetry 0.01) at Pd2. That isn't given as a value, since it's what is left of large parts that cancel, on which our codes have disagreed.", "By Löwdin's projections, O2's p orbital along the axis of Vzz holds 1.42 electrons, and the two across it 1.76 each on average; O5's p orbital along the axis of Vzz holds 1.42 electrons, and the two across it 1.76 each on average; O8's p orbital along the axis of Vzz holds 1.42 electrons, and the two across it 1.76 each on average. These counts move charge from anions to cations, so they compare only between sites with like neighbours, and to about 0.03 electron. In our tests such counts followed large changes of a gradient, but not always those of about 10%.", "The remaining notes are on the crystal's structure and ground state.", "The crystal's relaxation moved far from the starting structure.", "The crystal lies 29 meV per atom above another structure of this formula, one from OQMD in space group P4_2/m.", "Another structure of this formula, one from the Materials Project in space group C2/c, lies 18 meV per atom below the crystal."]}, "run_times": {"this_property": ["r²SCAN+rVV10 single point with electric field gradients (24 atoms, 147 k-points): 21 s on 16 vCPUs (AMD EPYC).", "r²SCAN+rVV10 single point (24 atoms, 147 k-points): 30 s on 16 vCPUs (AMD EPYC).", "Together these used 14 vCPU-minutes."]}}